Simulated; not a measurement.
{"formula": "LuVO4", "space_group": "I4_1/amd", "property": "the electronic and static permittivities, Born charges and optical vibrations at Γ", "method": {"name": "the dielectric response, starting from the crystal as relaxed in B3LYP", "program": "our DFT code", "run_in": "B3LYP", "as_run": ["Our DFT code calculated the response to a field and the vibrations at Γ by perturbation theory in B3LYP, for the relaxed crystal. The force constants come from a coarser k-mesh than usual, and are corrected by the change that r²SCAN shows between the two."], "by_quantity": ["birefringence: B3LYP, of the electrons alone, at long wavelengths; in size", "refractive index: B3LYP, of the electrons alone, at long wavelengths"], "in_general": "Perturbation theory gives the electronic permittivity and, except in most magnets, the Born charges. Where it can't take the ground state's functional, another stands in. Harmonic vibrations give the ions' part. Against measurements, r²SCAN's electronic permittivity was typically 5% off (HSE06's 2%), at worst 31% high or 66% low, and the top frequency 3%. Across 120 crystals, r²SCAN's static permittivity was typically 4% off below 20, and 21% above. Our DFT code gives the electrons' response and force constants. A repeat uses VASP. Our own scripts take slopes where runs give only forces or Berry phases, impose symmetry and sum rules, find the modes, and apply Gonze and Lee's formulas."}, "notes": ["Our DFT code calculated the response to a field and the vibrations at Γ by perturbation theory in B3LYP, for the relaxed crystal. The force constants come from a coarser k-mesh than usual, and are corrected by the change that r²SCAN shows between the two."], "structure": {"origin_choice": 2, "cell": {"a": 7.085, "c": 6.268}, "sites": [["Lu", "4a", 0, 0.75, 0.125], ["V", "4b", 0, 0.25, 0.375], ["O", "16h", 0, 0.0647, 0.2013]], "relaxed_in": "B3LYP", "starting_structure": "a measured one from the Crystallography Open Database"}, "values": {"electronic_permittivity": 3.85, "static_permittivity": 12.2, "refractive_index": 1.962, "birefringence": 0.171, "lowest_optical_vibration_at_Γ_in_cm⁻¹": 102, "highest_vibration_at_Γ_without_the_longitudinal_shift_in_cm⁻¹": 922, "highest_vibration_at_Γ_with_the_longitudinal_shift_in_cm⁻¹": 970}, "notes_on_the_results": {"notes": ["Electronic permittivity ε∞, with the ions held: 3.62 in the plane of a and b and 4.30 along c, with a mean of 3.85. Well below the gap and above the vibrations, the mean gives a refractive index of 1.962, and the birefringence is 0.171, with the higher index for a field along c.", "Born charges in e, as means over directions: Lu +4.32, V +3.95 (principal values +3.51, +3.51 and +4.82), O −2.07 (principal values −3.92, −1.46 and −0.83).", "Static permittivity, with the ions free and the cell held: 9.76 in the plane of a and b and 17.2 along c, with a mean of 12.2. Of the 8.39 that the ions add to the mean, 3.70 comes from the vibration at 179 cm⁻¹ (kinetic energy 50% O, 38% Lu and 12% V), 2.79 from that at 174 cm⁻¹ (36% Lu, 32% O and 31% V) and 1.00 from that at 784 cm⁻¹ (67% O and 33% V). The polar vibrations' mean frequency, weighted by what each adds and taken over inverse squares, is 197 cm⁻¹.", "Optical vibrations at Γ, without the longitudinal shift, run from 102 to 922 cm⁻¹, and number 33. The lowest one's kinetic energy is 87% Lu, and the highest one's 100% O. With the field that a long polar wave brings, the highest frequency in any direction is 970 cm⁻¹, and that vibration's kinetic energy is 66% O and 34% V."]}, "run_times": {"this_calculation": ["Our DFT code, B3LYP DFPT Γ-point phonons with their ground state (12 atoms, 32 k-points): 9.6 min on 16 vCPUs (Intel Xeon).", "Our DFT code, r²SCAN DFPT Γ-point phonons with their ground state (12 atoms, 32 k-points): 80 s on 4 vCPUs (Intel Xeon).", "Our DFT code, r²SCAN DFPT Γ-point phonons with their ground state (12 atoms, 4×4×4 k-mesh): 18 s on 16 vCPUs (Intel Xeon).", "Our DFT code, B3LYP single point (12 atoms, 3×3×3 k-mesh): 8 s on 16 vCPUs (AMD EPYC).", "Our DFT code, B3LYP DFPT permittivity and Born charges with their ground state (12 atoms, 3×3×3 k-mesh): 2.0 min on 16 vCPUs (Intel Xeon).", "Together these used 3.3 vCPU-hours."]}}